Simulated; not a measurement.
{"material": "CrGe on O-terminated diamond(001)", "family": "contacts to diamond", "design": {"semiconductor": "diamond", "face": "(001)", "contact": "CrGe", "termination": "O"}, "method": "Our DFT code. The contact is strained by up to 7% to fit the semiconductor's face, in up to eight orientations. For each, the learned potential PET-MAD searches where the two crystals end and how their outer atoms lie. Cells are ranked by its interface energy plus its energy for straining 1 nm of the contact. The lowest four, of those within 0.4 J/m² of the lowest, are relaxed in r²SCAN with PAW at 480 eV. Each alternates semiconductor and contact, with no vacuum and two interfaces, which are searched separately. Unless the face is polar, its barrier is the mean of the two. The electrostatic potential in the semiconductor's middle places the bulk's HSE06 band edges against r²SCAN's Fermi level, and the result is the mean over the cells. A cell's k-mesh is shifted to leave out the zone's centre and its other high-symmetry points, so that r²SCAN's narrow gap holds the Fermi level back less. VASP supplied the edges' small steps from the k-mesh to the true extrema, and the valence edge's rise by spin–orbit coupling.", "check_against_measurements": {"summary": "This method failed its comparison with measurements on such contacts. Against published hole barriers of 38 contacts on bare or terminated diamond, it was 0.62 eV off (root mean square), and 0.31 eV too high on average. The difference between two contacts or terminations was 0.66 eV off, which ties with the 0.67 eV of predicting none. Compounds and interface energies are unchecked. That comparison came before terminated faces were made to keep their order, and a rerun of most of those cases was no better. The calculated gap is 5.30 eV, against a measured 5.47 (as quoted by Baumann and Nemanich, Journal of Applied Physics 83, 2072, 1998). So these values are this method's, and aren't known to be a real contact's.", "properties": {}}, "no_result": "1 of its 1 cells gave no result, as their electrons didn't reach self-consistency, their distances or energies were impossible, or their runs were lost.", "run_times": ["structure search with the learned potential PET-MAD (124 atoms): 1,054 s on 16 vCPUs (AMD EPYC)."]}